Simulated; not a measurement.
{"film": "amorphous Ga₂O₃", "guest": "Sn", "method": "Plane-wave PAW DFT in our DFT code, at Γ, in fixed periodic cells with one added atom of the guest. Many starts were proposed by a learned potential, and r²SCAN found every structure here, with a cutoff of 330 eV, coarse grids and a held total spin. Energies are single points at those structures, with a free spin and the program's search for lower electronic states, in r²SCAN, r²SCAN+rVV10 and PBEsol at 570 eV, and in HSE06 and DD-PBE0 at 510 eV. (The cutoffs are smooth, and the program's warnings quote their upper ends, 10% higher.) Another method may prefer another site, spin or path than r²SCAN's. DD-PBE0 is PBE0 with 1/ε∞ of exact exchange, here 0.29. A full shell with a wide gap was tested for a magnetic state only in r²SCAN. There is no spin–orbit coupling, and no thermal or zero-point term. A cell's highest filled and lowest empty Kohn–Sham levels are given where they lie at the guest, shifted for its images, which can put them outside the gap.", "cells": "The film is modelled by 6 periodic cells, with no surface, which were chosen from 8 for a low energy and a wide gap. First the learned potential PET-MAD-S 1.6 quenched them from the melt at a median rate of about 50 K/ps, with springs to keep hot anions from pairing. r²SCAN, in an earlier build of our DFT code, then aged each by keeping whichever of over 100 local disturbances lowered it, and r²SCAN+rVV10 relaxed it to zero stress. This record uses 2 of them.", "check_against_measurements": "We found no measured energy of solution or charge level to check these against. Ten ions' bonds in silica, two silicate glasses and As₂Se₃ were a mean of 3.7% from those in X-ray absorption, and mostly too long, which missed our mark of 3%. The measured ions have compensating charges nearby, which these lack, and six are in a glass of another composition.", "known_errors": "Cells scatter by a median 0.14 eV, and in 10 trials another seed's first search moved the stablest energy by a mean of 0.15 eV (each about 6% of a typical one), and at worst by 0.65 eV. In cells four times as large, 9 energies at charge +1 moved by a mean of 0.02 eV (about 1%), 16 at +2 by 0.10 eV (2%), and 10 at higher charges by 0.25 eV (5%), and at worst by 0.53 eV. About a tenth of charged sites have a potential that is centred away from the guest, and can be further off. VASP's r²SCAN, at the same structures, differed from 21 energies of solution by a mean of 0.04 eV (1.5%). A search twice as hard found a site over 0.1 eV lower for 16 of 81 charges, and ended that much higher for 3. Real films have rarer and deeper sites, and other defects, than a few small cells do, and their density may differ.", "film_alone": {"atoms_in_a_cell": {"Ga": 42, "O": 63}, "density_g_per_cm3": 5.33, "r²SCAN_permittivity_at_Γ_as_a_median_of_three_cells": {"static": 11.27, "optical": 3.47}, "gap_at_Γ_eV": {"r²SCAN": 2.6, "r²SCAN+rVV10": 2.55, "PBEsol": 1.95, "HSE06": 3.78, "DD-PBE0": 4.93}}, "definitions": "An energy of solution is that of moving one atom from its own crystal (white (β) Sn, relaxed in each semilocal method on a dense mesh), or from the vacuum, to the lowest site found in a cell. Any electrons go to or from the middle of that method's gap. A real contact sets another Fermi level, and each eV higher adds the charge × 1 eV, so a negative energy needn't mean that the metal dissolves. A charge is the whole cell's, and needn't be the guest's oxidation state. Its images are corrected by Kumagai and Oba's scheme. Charges from 0 to +4 were tried. A learned potential relaxed over 100 starts in a cell, in its voids and its bonds, and at each charge r²SCAN relaxed the lowest few and some others. In cell 1 r²SCAN also started from low sites found there for Ti, Ag and Ru. In cell 2 r²SCAN also started from low sites found there for Rh, Ru and Au. The guest replaces no atom, so a slow reaction with the film could end lower. A charge has values only if r²SCAN leaves no loose electron, hole or spin in the film in at least half of the cells, though the film's own bonds may take up or give a pair of electrons. A level under 0 or over the gap lies in a band. Two of the film's atoms count as bonded up to 0.33 Å over their covalent radii's sum, unless both are Si, Ge, B or P and they share two or more N, O or C neighbours. A bond is listed as broken or made only if their distance also changes by over 0.5 Å, and a metal's contacts with metals, Si or Ge aren't listed.", "references'_moments_μB": {"the_free_atom": 2.0}, "methods_agree_on": {"the_sign_from_its_crystal": true, "the_sign_from_the_free_atom": true}, "doubts": ["Some of these results are doubtful; see the notes after them."], "notes_on_the_results": {"doubts": ["At charge +2 in cell 2, in r²SCAN, r²SCAN+rVV10, PBEsol, HSE06 and DD-PBE0, an electron lies in the film, away from the guest.", "At charge +2 in cell 2, the program questions the state or energy in HSE06 and DD-PBE0 (gap_may_close).", "At charge +2, the cells' sites rank quite differently in PBEsol than in r²SCAN, so the mean there is probably too high, and its levels unsure.", "At charge +3 in cell 2, in r²SCAN, r²SCAN+rVV10, PBEsol, HSE06 and DD-PBE0, an electron lies in the film, away from the guest.", "At charge +3 in cell 2, the program questions the state or energy in HSE06 and DD-PBE0 (gap_may_close)."]}, "run_times": ["the guest's starting places, by geometry alone, 2 runs: 5 s each on 4 vCPUs (AMD EPYC 9755).", "relaxations with a learned potential, and not DFT, 20 runs (106 atoms): 6 to 27 s each on one shared H100.", "relaxations at each charge, in r²SCAN at the searches' cutoff, in our DFT code, 2 runs (106 atoms): 79 to 99 s each on one H100.", "relaxations at each charge, in r²SCAN at the searches' cutoff, in our DFT code, 7 runs (106 atoms): 95 to 515 s each on 4 vCPUs (AMD EPYC 9755).", "single points in r²SCAN, then r²SCAN+rVV10, then PBEsol, with the search for lower states, in our DFT code, 8 runs (105 to 106 atoms): 54 to 422 s each on 8 vCPUs (AMD EPYC, AMD EPYC 9755).", "single points in HSE06, then DD-PBE0, with the search for lower states, in our DFT code, 2 runs (105 atoms): 13 s each on one H200.", "relaxations of the film with the guest taken out, in r²SCAN at the searches' cutoff, in our DFT code, 5 runs (105 atoms): 172 to 442 s each on 4 vCPUs (AMD EPYC 9755).", "single points in r²SCAN, with the search for lower states, in our DFT code, 5 runs (105 atoms): 46 to 143 s each on 8 vCPUs (AMD EPYC 9755).", "single points in HSE06, then DD-PBE0, with the search for lower states, in our DFT code, 6 runs (106 atoms): 14 to 32 s each on one H100.", "the free atom in r²SCAN, in our DFT code (1 atoms): 185 s on 8 vCPUs (AMD EPYC).", "the free atom in r²SCAN+rVV10, in our DFT code (1 atoms): 380 s on 8 vCPUs (AMD EPYC).", "the free atom in PBEsol, in our DFT code (1 atoms): 100 s on 8 vCPUs (AMD EPYC).", "the free atom in HSE06, in our DFT code (1 atoms): 107 s on 8 vCPUs (AMD EPYC).", "the free atom in DD-PBE0, in our DFT code (1 atoms): 66 s on 8 vCPUs (AMD EPYC).", "the guest's own crystal, relaxed in r²SCAN, in our DFT code (4 atoms): 27 s on 8 vCPUs (AMD EPYC).", "the guest's own crystal, relaxed in r²SCAN+rVV10, in our DFT code (4 atoms): 42 s on 8 vCPUs (AMD EPYC).", "the guest's own crystal, relaxed in PBEsol, in our DFT code (4 atoms): 17 s on 8 vCPUs (AMD EPYC)."]}